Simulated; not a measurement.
{"formula": "CaGa2SiO6", "space_group": "C2/c", "property": "spin–orbit splittings at the band edges", "method": {"name": "r²SCAN with spin–orbit coupling", "program": "dft", "known_error": "In our tests on 11 semiconductors with no atom heavier than tellurium, r²SCAN's split-off energies were typically 5% under the measured ones (in Carrier and Wei, arXiv:cond-mat/0403409), while its gaps are usually too narrow, and its spin splittings have had only one test against measurement (Sakano et al., arXiv:1205.3005)."}, "notes": ["The bands, and so the gap, were made self-consistent with spin–orbit coupling, with no atom moved.", "The crystal has an inversion, which with time reversal keeps every level twofold, so no band's spins are split.", "Coordinates of k are in the reciprocal axes of the conventional cell.", "The remaining notes are on the crystal's structure and ground state.", "The gap in r²SCAN is typically 20 to 30% too narrow, by our tests."], "structure": {"cell": {"a": 10.602, "b": 8.864, "c": 6.085, "beta": 117.8}, "sites": [["Ca", "4e", 0, 0.1877, 0.25], ["Ga", "8f", 0.1972, 0.4415, 0.1683], ["Si", "4e", 0, 0.8196, 0.25], ["O", "8f", 0.0968, 0.2723, 0.0009], ["O", "8f", 0.1048, 0.077, 0.6838], ["O", "8f", 0.1604, 0.4145, 0.4331]], "relaxed_in": "r²SCAN", "starting_structure": "a calculated one from the Alexandria database"}, "values": {"r²SCAN_gap_without_the_coupling_eV": 3.77, "r²SCAN_gap_with_the_coupling_eV": 3.77, "valence_top_at": "zone-boundary point k = (1, 0, 0)", "conduction_bottom_at": "Γ", "valence_spin_splitting_meV": 0, "valence_spin_splitting_coefficient_α_eV_Å": 0, "conduction_spin_splitting_meV": 0, "conduction_spin_splitting_coefficient_α_eV_Å": 0}, "ground_state": {"method": "r²SCAN", "program": "dft", "energy_above_hull_meV_per_atom": 73, "magnetic_order": "none"}, "notes_on_the_results": {"notes": ["Without the coupling, neither edge is a threefold level that lies clear of the other bands, so no split-off energy is given."]}, "run_times": {"this_property": ["r²SCAN+SOC single point with band energies (20 atoms, 36 k-points, with a search for the band edges over many further k-points): 16 s on 16 vCPUs (AMD EPYC)."]}}